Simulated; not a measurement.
{"formula": "Y2ScIn3Se6", "space_group": "C2/m", "property": "spin–orbit splittings at the band edges", "method": {"name": "r²SCAN with spin–orbit coupling", "program": "dft", "known_error": "In our tests on 11 semiconductors with no atom heavier than tellurium, r²SCAN's split-off energies were typically 5% under the measured ones (in Carrier and Wei, arXiv:cond-mat/0403409), while its gaps are usually too narrow, and its spin splittings have had only one test against measurement (Sakano et al., arXiv:1205.3005)."}, "notes": ["The bands, and so the gap, were made self-consistent with spin–orbit coupling, with no atom moved.", "The crystal has an inversion, which with time reversal keeps every level twofold, so no band's spins are split.", "Coordinates of k are in the reciprocal axes of the conventional cell."], "caution": "The crystal's structure or ground state is in some doubt; see the notes after the results.", "values": {"r²SCAN_gap_without_the_coupling_eV": 0.67, "r²SCAN_gap_with_the_coupling_eV": 0.66, "valence_top_at": "zone-boundary point k = (0, 0, 0.5)", "conduction_bottom_at": "zone-boundary point k = (0, 1, 0.5)", "valence_spin_splitting_meV": 0, "valence_spin_splitting_coefficient_α_eV_Å": 0, "conduction_spin_splitting_meV": 0, "conduction_spin_splitting_coefficient_α_eV_Å": 0}, "structure": {"cell": {"a": 7, "b": 12.108, "c": 7.991, "beta": 106.92}, "sites": [["Y", "4g", 0, 0.3336, 0], ["Sc", "2a", 0, 0, 0], ["In", "2d", 0, 0.5, 0.5], ["In", "4h", 0, 0.1699, 0.5], ["Se", "4i", 0.251, 0, 0.7898], ["Se", "8j", 0.2286, 0.1601, 0.2053]], "relaxed_in": "r²SCAN+rVV10", "starting_structure": "a calculated one from the Alexandria database"}, "ground_state": {"method": "r²SCAN+rVV10", "program": "dft", "energy_above_hull_meV_per_atom": 39, "magnetic_order": "none"}, "notes_on_the_results": {"notes": ["Without the coupling, neither edge is a threefold level that lies clear of the other bands, so no split-off energy is given.", "The remaining notes are on the crystal's structure and ground state.", "At its size, the gap in r²SCAN+rVV10 is typically 20 to 40% too narrow, by our tests, and can be under half the real one."]}, "run_times": {"this_property": ["r²SCAN single point, 2 runs (12 atoms): 11 s (30 k-points) and 22 s (108 k-points) on 4 vCPUs (AMD EPYC).", "r²SCAN single point with band energies, 2 runs (12 atoms, 84 k-points): 9 s (bands at 53 k-points) and 19 s (bands at 136 k-points) on 16 vCPUs (AMD EPYC).", "r²SCAN+SOC single point with band energies (12 atoms, 48 k-points, with a search for the band edges over many further k-points): 26 s on 16 vCPUs (AMD EPYC).", "Together these used 17 vCPU-minutes."]}}